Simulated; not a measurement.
{"formula": "FeNi2Pd5", "space_group": "Pbam", "property": "orbital make-up of the electronic states", "method": {"name": "r²SCAN, with Löwdin's projections of the states", "program": "our DFT code", "known_error": "In our tests on 61 crystals, our DFT code and VASP agreed within 0.05 eV on a centre and 1 point on a share nine times in ten, but another choice of orbitals often changes a share by 10 to 60% of itself, and typically moves a centre by 0.1 eV, or by 0.3 for an early metal's d and 0.7 for a metal's p."}, "notes": ["Our DFT code projects the states on free atoms' orbitals, made orthogonal by Löwdin's method, and our own script averages over energy, so counts and shares are approximate.", "A shell's centre is the mean energy of the middle 80% of its filled states, over all its element's atoms, and its marks are the means around their 10% and 90% points. Its count includes its share of the bonds, so a formally empty shell has one too.", "Energies are from the Fermi level, and states are counted down to −12 eV. A shell may have gaps between its marks, so its centre is a mean and needn't be a level. Weight in a distant band can pull a mark far out, and the centre too.", "Densities of states are of both spins, and are converged to about 5%, except beside narrow peaks and in dips. Those at the Fermi level are averaged over about 0.1 eV, so beside a steep edge they take in its tail.", "The rest of the states lies in shells that aren't named, such as most elements' outer s, or in no orbital, as between the atoms. Most metals' empty p shells aren't projected on, so their neighbours' counts and shares take in part of that weight.", "The remaining notes are on the crystal's structure and ground state.", "r²SCAN puts the magnetic metals Cr, Fe and Co too low in energy beside many of their compounds, so one that has been made can seem unstable, most of all where that element is among its competing phases.", "r²SCAN can give a metal moments that are too large, or that the real one lacks, and can choose the wrong order."], "structure": {"cell": {"a": 5.333, "b": 10.682, "c": 3.837}, "sites": [["Fe", "2a", 0, 0, 0], ["Ni", "4h", 0.2369, 0.375, 0.5], ["Pd", "2c", 0, 0.5, 0], ["Pd", "4g", 0.0275, 0.7574, 0], ["Pd", "4h", 0.2292, 0.1183, 0.5]], "relaxed_in": "r²SCAN", "starting_structure": "a calculated one from the Alexandria database"}, "values": {"filled_shells": {"Fe 3d": {"electrons_per_atom": 6.4, "centre_eV": -3.92, "lower_mark_eV": -5.5, "upper_mark_eV": -1.2}, "Ni 3d": {"electrons_per_atom": 8.7, "centre_eV": -1.89, "lower_mark_eV": -3.9, "upper_mark_eV": -0.6}, "Pd 4d": {"electrons_per_atom": 9.3, "centre_eV": -3.07, "lower_mark_eV": -5.1, "upper_mark_eV": -1.0}}, "states_at_the_fermi_level_per_eV_per_atom": 0.62, "mean_states_per_eV_per_atom_in_ranges_from_the_fermi_level": {"−1.5 to 0 eV": 1.5, "−0.3 to 0 eV": 0.74, "0 to 0.3 eV": 0.69, "0 to 1.5 eV": 0.71}, "shares_at_the_fermi_level_percent": {"Pd 4d": 42, "Ni 3d": 38, "Fe 3d": 6, "the rest": 14}, "states_at_the_fermi_level_per_eV_per_atom_of_its_element": {"Fe 3d": 0.3, "Ni 3d": 0.94, "Pd 4d": 0.41}}, "ground_state": {"method": "r²SCAN", "program": "our DFT code", "energy_above_hull_meV_per_atom": 44, "magnetic_order": "ferromagnetic"}, "notes_on_the_results": {"notes": ["Within 1.5 eV of the Fermi level the density of states, per eV and atom and averaged over about 0.1 eV, is highest (2.16) at −1.00 eV. Within 1.5 eV of the Fermi level it is lowest (0.32) at the upper end of that range."]}, "run_times": {"this_property": ["Our DFT code, r²SCAN single point with density of states (16 atoms, 252 k-points, 1,326-point k-mesh for the density of states, spin-polarised): 3.5 min on 16 vCPUs (Intel Xeon)."]}}